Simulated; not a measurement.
{"formula": "ZrH2Se", "space_group": "R3m", "property": "effective masses", "method": {"name": "r²SCAN without spin–orbit coupling or phonons, as the bare bands' conductivity masses, averaged over each edge's carriers at 300 K", "program": "The DFT code and BoltzTraP2 26.3.1", "known_error": "In our tests against HSE06 with spin–orbit coupling, r²SCAN's mean masses were 8% off for the electrons of 12 semiconductors and 13% off for the holes of nine, which were mostly too light."}, "notes": ["A carrier's mass is the harmonic mean over directions.", "The distance to the next band is the least at one k-point, among the states within 0.1 eV of the edge.", "Coordinates of k are in the reciprocal axes of the conventional cell."], "structure": {"cell": {"a": 3.512, "c": 13.891}, "sites": [["Zr", "3a", 0, 0, 0], ["H", "3a", 0, 0, 0.313], ["H", "3a", 0, 0, 0.6122], ["Se", "3a", 0, 0, 0.7969]], "relaxed_in": "r²SCAN", "starting_structure": "a calculated one from the Alexandria database"}, "values": {"electron_mass_mₑ": 0.54, "electron_masses_by_direction_mₑ": {"in the ab plane": 0.46, "along c": 0.81}, "electron_density_of_states_mass_mₑ": 2.8, "effective_density_of_conduction_states_at_300_K_per_cm3": 1.2e+20, "conduction_bottom_at": "near k = (0.12, 0.12, 1.5)", "distance_to_the_next_conduction_band_eV": 0.0, "hole_mass_mₑ": 0.6, "hole_masses_by_direction_mₑ": {"in the ab plane": 0.46, "along c": 1.6}, "hole_density_of_states_mass_mₑ": 1.3, "effective_density_of_valence_states_at_300_K_per_cm3": 3.8e+19, "valence_top_at": "zone-boundary point k = (0, 0, 1.5)", "distance_to_the_next_valence_band_eV": 1.48}, "ground_state": {"method": "r²SCAN", "program": "dft", "energy_above_hull_meV_per_atom": 0, "magnetic_order": "none"}, "notes_on_the_results": {"notes": ["The remaining notes are on the crystal's structure and ground state.", "At its size, the gap in r²SCAN is typically 20 to 40% too narrow, by our tests, and can be under half the real one."]}, "run_times": {"this_property": ["r²SCAN single point with band energies, 6 runs (4 atoms, 500 k-points): from 3 s (bands at 2 k-points) to 6 s (bands at 320 k-points) on 4 vCPUs (AMD EPYC), summing to 28 s.", "BoltzTraP2, band interpolation and Boltzmann transport (4 atoms, 3 bands, 630 irreducible k-points): 9 s on 4 vCPUs (Intel Xeon).", "Together these used 2.5 vCPU-minutes."]}}